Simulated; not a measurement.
{"formula": "Ba2MnTaO6", "space_group": "I4/mmm", "property": "refractive index and optical absorption", "method": {"name": "r²SCAN+U by independent particles, moved to HSE06's gap, without excitons, local fields, phonons or spin–orbit coupling", "program": "dft", "known_error": "We have no test on magnets, and in our tests on 54 other crystals with direct gaps over 1.2 eV, it missed the refractive index measured below the gap by 3% on average."}, "notes": ["The onsets share the error of HSE06's gap. In our tests on 44 magnetic insulators of 3d metals, HSE06 missed the measured gap, mostly an edge of absorption, by 0.7 eV on average, and was usually too wide.", "The remaining notes are on the crystal's structure and ground state.", "In our tests on oxides, the gap in r²SCAN with a U missed measured ones by 0.5 eV on average, and was about as often too wide as too narrow.", "r²SCAN+U can choose the wrong magnetic order, or give one to a crystal that really has none.", "With a U, an order of the d orbitals can distort a crystal far more than it really does."], "caution": "Some of these results are doubtful; see the notes after them.", "structure": {"cell": {"a": 5.591, "c": 8.615}, "sites": [["Ba", "4d", 0, 0.5, 0.25], ["Mn", "2a", 0, 0, 0], ["Ta", "2b", 0, 0, 0.5], ["O", "4e", 0, 0, 0.2711], ["O", "8h", 0.2462, 0.2462, 0]], "relaxed_in": "r²SCAN+U (U = 1.7 eV on Mn)", "starting_structure": "a calculated one from the Materials Project"}, "values": {"refractive_index_at_long_wavelengths": 2.12, "electronic_permittivity": 4.5, "refractive_index_at_589_nm": 2.19, "refractive_index_at_589_nm_by_polarisation": {"across c": 2.24, "along c": 2.07}, "birefringence_at_long_wavelengths": 0.132, "birefringence_at_589_nm": 0.169, "abbe_number": null, "onset_of_direct_absorption_at_1_per_μm_eV": 3.0, "onset_above_band_gap_eV": 0.45, "onset_of_direct_absorption_at_10_per_μm_eV": 4.52, "direct_absorption_at_589_nm_per_μm": 0, "efficiency_of_an_ideal_solar_cell_0.5_μm_thick_by_direct_absorption_percent": 3.9}, "ground_state": {"method": "r²SCAN+U", "program": "dft", "energy_above_hull_meV_per_atom": 2, "magnetic_order": "antiferromagnetic"}, "notes_on_the_results": {"notes": ["Every transition is moved up by 1.54 eV, which makes the least direct gap 2.90 eV, as in HSE06. The band gap in HSE06 is 2.55 eV, and without phonons nothing is absorbed between the two.", "The transition across r²SCAN+U's least direct gap is forbidden or nearly so: its Kane energy 2|p|²/m is under 0.01 eV. The first transition at that point whose mean Kane energy is 1 eV or more lies 2.71 eV higher.", "Some polarisation reaches 1 per μm at 2.97 eV, and at 5.22 eV all of them do, a spread of 2.24 eV. By axis, it is first reached at 2.97 eV across c and 5.22 eV along c.", "Up to 10 eV, the mean ε₂, smoothed by 0.1 eV, has peaks of 1.1 at 4.8 eV and 5.9 at 7.6 eV.", "The mean index rises by 0.0566 from 656 to 486 nm, for an Abbe number of 20.9, which doesn't count, since with phonons the crystal would absorb some of that light across its indirect gap.", "Sunlight (AM1.5G) offers 5.6 mA/cm² above the band gap of 2.55 eV, of which a film 500 nm thick on a mirror, with no reflection at its front, absorbs 1.9 by direct transitions. With only the radiative loss of a perfect absorber with that gap, a film's efficiency would be 3.9%. With so indirect a gap a real film also absorbs with a phonon's help, as silicon does, and could be far more efficient. That is as uncertain as the absorption near the edge.", "The shift exceeds the gap that it corrects, so the strength of the absorption near the edge is uncertain. Where that absorption is strong, the index is uncertain too, even at long wavelengths. In a magnet one shift for all transitions is crude, and those within an ion's own shell, which colour many such crystals, are missing.", "The order of its spins splits polarisations that the given structure makes alike, so the spread of the onsets is unsure, and the birefringence may owe something to that order.", "The remaining notes are on the crystal's structure and ground state.", "The crystal's relaxation began in space group Fm-3m with 10 atoms in the primitive cell, and didn't keep that symmetry.", "In rougher runs, whose k-points may differ, another magnetic order lies only 1.8 meV per Mn above the one that is given, and has a gap in r²SCAN+U that is about 0.9 eV wider."]}, "run_times": {"this_property": ["HSE06 single point with band energies (20 atoms, 32 k-points, bands at 3 k-points, spin-polarised): 33 s on 16 vCPUs (AMD EPYC).", "r²SCAN+U single point with independent-particle optics (20 atoms, 192 k-points, 183 bands, k·p interpolation between the k-points, spin-polarised): 2.2 min on 16 vCPUs (AMD EPYC).", "r²SCAN+U single point with independent-particle optics (20 atoms, 192 k-points, 1 k-point for the optics, 66 empty bands, spin-polarised): 2.3 min on 16 vCPUs (Intel Xeon).", "Together these used 81 vCPU-minutes."]}}